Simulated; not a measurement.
{"formula": "Ca4Zn3Sn", "space_group": "R-3m", "property": "electric field gradients and quadrupole couplings", "method": {"name": "r²SCAN", "program": "dft", "known_error": "In our tests on 74 crystals, 83 quadrupole couplings of various elements lay typically 10% from the measured ones, and within 25% four times in five, though small ones can be far off."}, "notes": ["The gradients are for atoms at rest. Vzz is the tensor's principal value of largest size. A coupling is the size of eQVzz/h, for the isotope's tabulated quadrupole moment Q (Stone, IAEA, INDC(NDS)-0833, 2021). A site's number counts its element's sites in the structure's order.", "Spin–orbit coupling is left out, which can move the gradients at and beside Sn. In our tests it moved some heavy elements' by next to nothing, and Bi's in Bi₂Se₃ by over half."], "caution": "Some of these results are doubtful; see the notes after them.", "values": {"sites": {"Ca1": {"Vzz_1e21_V_per_m2": 0.11, "asymmetry": 0.0, "isotope": "43Ca", "quadrupole_coupling_size_MHz": 0.107, "highest_NQR_line_MHz": 0.023}, "Ca2": {"Vzz_1e21_V_per_m2": -0.15, "asymmetry": 0.0, "isotope": "43Ca", "quadrupole_coupling_size_MHz": 0.147, "highest_NQR_line_MHz": 0.032}, "Zn1": {"Vzz_1e21_V_per_m2": -0.51, "asymmetry": 0.0, "Vzz_axis": "along c (towards a neighbouring Ca)", "isotope": "67Zn", "quadrupole_coupling_size_MHz": 1.51, "highest_NQR_line_MHz": 0.454}, "Zn2": {"Vzz_1e21_V_per_m2": 0.65, "asymmetry": 0.0, "Vzz_axis": "along c (towards a neighbouring Ca)", "isotope": "67Zn", "quadrupole_coupling_size_MHz": 1.91, "highest_NQR_line_MHz": 0.574}, "Sn": {"Vzz_1e21_V_per_m2": -0.03}}}, "structure": {"cell": {"a": 5.227, "c": 25.782}, "sites": [["Ca", "6c", 0, 0, 0.1227], ["Ca", "6c", 0, 0, 0.3735], ["Zn", "3a", 0, 0, 0], ["Zn", "6c", 0, 0, 0.2538], ["Sn", "3b", 0, 0, 0.5]], "relaxed_in": "r²SCAN", "starting_structure": "a calculated one from the Alexandria database"}, "ground_state": {"method": "r²SCAN", "program": "dft", "energy_above_hull_meV_per_atom": 97, "magnetic_order": "none"}, "notes_on_the_results": {"notes": ["At Ca1, Ca2 and Sn, a coarser mesh of k-points may change the gradient by up to a quarter, or by 0.04 × 10²¹ V/m² where it is small.", "At Sn the asymmetry comes out as 0.00. Only Vzz is given as a value, and it shows only that the gradient is near zero, since in a metal so small a one may be mostly the k-mesh's noise."]}, "run_times": {"this_property": ["r²SCAN single point with electric field gradients (8 atoms, 2,048 k-points): 14 s on 16 vCPUs (AMD EPYC).", "r²SCAN single point with electric field gradients (8 atoms, 864 k-points): 23 s on 4 vCPUs (AMD EPYC).", "Together these used 5.3 vCPU-minutes."]}}